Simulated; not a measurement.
{"series": "Knocking Si, kicked with any ligands of its own, off Si(100)-(2×1), with one Cl on each dimer atom, along the normal, after a modification (Cl replaced by F)", "what_changes": "the coverage, and with it the site", "about": "These values are gathered from the members' own records, and the series may have further members that aren't given here. A pair of members is compared in the methods that have both. The methods disagree on it if two put it in opposite orders, each by more than any stated margin, and it's otherwise too close to tell if one is within that margin. Signs are counted likewise. A percentage is null where the mean size is within the margin. Agreement between methods doesn't show that they're right.", "quantities": [{"quantity": "the least kick that takes it off, in eV", "methods_and_checks": ["Molecular dynamics in r²SCAN in VASP, on few k-points, with each threshold found to within 3%. Where surfaces are compared, each has one site, chosen for its few bonds to the host, and beside a foreign atom if any is. It needn't be the easiest site. A group's atoms all get the same velocity, and the threshold for a recoil of just one of them could be quite different. A sample was searched again in other functionals. Three thresholds in r²SCAN were checked against electron-beam damage. A threshold's largest part is the energy to free an atom, which was checked by 24 elements' cohesive energies, without zero-point or spin–orbit terms. In r²SCAN those are a mean of 0.36 eV (6%) off, and the differences between elements 0.51 eV (25%), of which 94% have the right sign. The three thresholds meet the marks that were set beforehand, but those differences miss theirs, of 20%, so a comparison between elemental solids is rough."], "members": [{"member": "none: SiCl from atom 48, with 3 bonds to Si", "r²SCAN": 9.28}, {"member": "4 in the cell, or 3.4 per nm²: SiF from atom 48, with 3 bonds to Si", "note": "After a weaker kick it comes back while moving fast sideways, and might then bounce off.", "r²SCAN": 7.88}, {"member": "6 in the cell, or 5.1 per nm²: SiF from atom 48, with 3 bonds to Si", "r²SCAN": 8.12}, {"member": "8 in the cell, or 6.8 per nm²: SiF from atom 64, with 3 bonds to Si", "r²SCAN": 8.19}]}, {"quantity": "the frozen removal energy, in eV", "methods_and_checks": ["In VASP, on few k-points. The energy to take the kicked atoms far away with every atom frozen, theirs and the slab's, as single points on the r²SCAN structure. The slab and the free atoms are each neutral, and each the lowest that a few starting spins led to. The other methods start from r²SCAN's electronic states, and only rVV10 has long-range dispersion. Nothing relaxes, so it's more than a desorption energy. It can't be measured."], "members": [{"member": "none: SiCl from atom 48, with 3 bonds to Si", "r²SCAN": 6.23, "r²SCAN+rVV10": 6.5, "PBEsol": 6.16, "RPBE": 5.38, "HSE06": 6.27}, {"member": "4 in the cell, or 3.4 per nm²: SiF from atom 48, with 3 bonds to Si", "r²SCAN": 6.31, "r²SCAN+rVV10": 6.5, "PBEsol": 6.17, "RPBE": 5.47, "HSE06": 6.44}, {"member": "6 in the cell, or 5.1 per nm²: SiF from atom 48, with 3 bonds to Si", "r²SCAN": 6.31, "r²SCAN+rVV10": 6.49, "PBEsol": 6.16, "RPBE": 5.48, "HSE06": 6.44}, {"member": "8 in the cell, or 6.8 per nm²: SiF from atom 64, with 3 bonds to Si", "r²SCAN": 6.23, "r²SCAN+rVV10": 6.41, "PBEsol": 6.13, "RPBE": 5.46, "HSE06": 6.29}], "agreement": {"margin": 0.1, "all methods": {"on_each_member's_sign": {"agree": 4, "disagree": 0}, "on_each_pair's_order": {"agree": 0, "disagree": 0, "too_close_to_tell": 6}}, "r²SCAN+rVV10 against r²SCAN": {"on_each_member's_sign": {"agree": 4, "disagree": 0}, "on_each_pair's_order": {"agree": 0, "disagree": 0, "too_close_to_tell": 6}, "mean_difference": 0.205, "mean_absolute_difference_as_percent_of_the_mean_size": 3.3, "mean_absolute_difference_in_changes_between_members_as_percent_of_their_mean_size": null}, "PBEsol against r²SCAN": {"on_each_member's_sign": {"agree": 4, "disagree": 0}, "on_each_pair's_order": {"agree": 0, "disagree": 0, "too_close_to_tell": 6}, "mean_difference": -0.115, "mean_absolute_difference_as_percent_of_the_mean_size": 1.8, "mean_absolute_difference_in_changes_between_members_as_percent_of_their_mean_size": null}, "RPBE against r²SCAN": {"on_each_member's_sign": {"agree": 4, "disagree": 0}, "on_each_pair's_order": {"agree": 0, "disagree": 0, "too_close_to_tell": 6}, "mean_difference": -0.823, "mean_absolute_difference_as_percent_of_the_mean_size": 13.1, "mean_absolute_difference_in_changes_between_members_as_percent_of_their_mean_size": null}, "HSE06 against r²SCAN": {"on_each_member's_sign": {"agree": 4, "disagree": 0}, "on_each_pair's_order": {"agree": 0, "disagree": 0, "too_close_to_tell": 6}, "mean_difference": 0.09, "mean_absolute_difference_as_percent_of_the_mean_size": 1.4, "mean_absolute_difference_in_changes_between_members_as_percent_of_their_mean_size": null}}}]}